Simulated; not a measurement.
{"formula": "Sc6Fe2Ga", "space_group": "Immm", "property": "plasma frequency and Fermi velocity", "method": {"name": "r²SCAN", "program": "The DFT code and BoltzTraP2 26.3.1", "known_error": "In our tests on 28 metals, its plasma frequencies missed the measured ones by 13% in the median and were mostly too high, most of all in the magnets Fe and FeSn, at 1.7 and 2.6 times the measured."}, "notes": ["BoltzTraP2 interpolated the bands from 677 irreducible k-points. The sums over the Fermi surface are at 300 K, without spin–orbit coupling. The plasma frequency is Drude's, unscreened. All electrons are taken to have one mean free path λ, which isn't calculated. Correlations that make electrons heavier are left out.", "These are the figures of the magnetic order that is given, and can change much with that order.", "The remaining notes are on the crystal's structure and ground state.", "r²SCAN puts the magnetic metals Cr, Fe and Co too low in energy beside many of their compounds, so one that has been made can seem unstable, most of all where that element is among its competing phases.", "r²SCAN can give a metal moments that are too large, or that the real one lacks, and can choose the wrong order."], "values": {"plasma_frequency_eV": 1.51, "rms_fermi_velocity_1e5_m_per_s": 1.55, "resistivity_times_mean_free_path_1e-16_ohm_m2": 37.4, "lowest_plasma_frequency_eV": 1.14, "highest_plasma_frequency_eV": 1.77, "resistivity_times_mean_free_path_along_best_axis_1e-16_ohm_m2": 27.7, "resistivity_times_mean_free_path_along_worst_axis_1e-16_ohm_m2": 60.3, "spin_polarisation_of_current_percent": 10}, "structure": {"cell": {"a": 8.8, "b": 8.92, "c": 9.219}, "sites": [["Sc", "8l", 0, 0.2079, 0.1819], ["Sc", "8m", 0.2962, 0, 0.2403], ["Sc", "8n", 0.3168, 0.2782, 0], ["Fe", "4e", 0.1291, 0, 0], ["Fe", "4i", 0, 0, 0.3822], ["Ga", "2b", 0, 0.5, 0.5], ["Ga", "2d", 0.5, 0, 0.5]], "relaxed_in": "r²SCAN", "starting_structure": "a calculated one from the Alexandria database"}, "ground_state": {"method": "r²SCAN", "program": "dft", "energy_above_hull_meV_per_atom": 54, "magnetic_order": "ferromagnetic"}, "notes_on_the_results": {"notes": ["The plasma frequency is 1.77 eV along b, 1.55 along c and 1.14 along a, with a root mean square of 1.51.", "The resistivity times λ is 27.7 × 10⁻¹⁶ Ω m² along b, 36.4 along c and 60.3 along a, with a harmonic mean of 37.4.", "The mean plasma frequency is 1.12 eV for the majority spin and 1.01 eV for the minority spin, which add in squares. In these sums the two spins have 0.30 and 0.43 states per eV and atom, with root-mean-square velocities of 1.79 and 1.35 × 10⁵ m/s. With one relaxation time, the current's spin polarisation is 10%, in favour of the majority spin."]}, "run_times": {"this_property": ["r²SCAN single point with band energies, 8 runs (18 atoms, 256 k-points, spin-polarised): from 56 s (bands at 338 k-points) to 4.0 min (bands at 320 k-points) on 16 vCPUs, summing to 14 min.", "BoltzTraP2, band interpolation and Boltzmann transport, 4 runs (18 atoms, 20 bands): from 5 s (102 irreducible k-points) to 8 s (677 irreducible k-points) on 4 vCPUs (AMD EPYC), summing to 25 s.", "Together these used 3.8 vCPU-hours."]}}